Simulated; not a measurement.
{"formula": "Sc3AlN", "space_group": "Pm-3m", "property": "Bader charges", "method": {"name": "r²SCAN, with Bader's analysis of the density", "program": "our DFT code", "known_error": "In our tests on over 100 crystals, our DFT code's and VASP's mean charges of an element differed by 0.01 e in the median, and by about 0.3 e at most, in perchlorates, where our DFT code's match a calculation with all the electrons."}, "notes": ["A Bader charge is not an oxidation state: in a salt it's usually smaller, and in an alloy it also counts how the atoms share the space.", "Our own script averages the atoms' charges, and gives any maximum of the density on a bond between two like atoms of a non-metal or metalloid to those atoms.", "Electrons between the atoms, as in an electride, count as an atom's unless the density has a maximum there."], "structure": {"cell": {"a": 4.404}, "sites": [["Sc", "3c", 0, 0.5, 0.5], ["Al", "1a", 0, 0, 0], ["N", "1b", 0.5, 0.5, 0.5]], "relaxed_in": "r²SCAN", "starting_structure": "a calculated one, made by putting other elements into a structure from the Materials Project or the Crystallography Open Database and relaxing it with the learned potential PET-OMat"}, "values": {"mean_charges_e": {"Sc": 1.45, "Al": -2.28, "N": -2.07}, "mean_basin_volumes_Å3": {"Sc": 11.9, "Al": 35.3, "N": 14.4}}, "ground_state": {"method": "r²SCAN", "program": "our DFT code", "energy_above_hull_meV_per_atom": 0, "magnetic_order": "none"}, "run_times": {"this_property": ["Our DFT code, r²SCAN single point with Bader charges (5 atoms, 11×11×11 k-mesh): 4 s on 4 vCPUs (AMD EPYC)."]}}